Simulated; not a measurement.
{"formula": "BaGa2Se4", "space_group": "Cccm", "property": "point defect", "of": {"defect": "interstitial H"}, "method": {"name": "r²SCAN+rVV10 supercell at one k-point, searched from several starting structures in PBEsol, corrected for its size, and set against HSE06's band edges", "program": "VASP 6.6.1, with our DFT code for the band edges and the permittivity, and pydefect 0.10.1 for the correction"}, "notes": ["Charges from +1 to −1 were calculated, in a supercell of 56 atoms whose images lie 12.5 Å apart. There, at one mean-value k-point, away from Γ, VASP relaxed eleven defect structures with PBEsol, and then, with r²SCAN+rVV10, the best at each charge that the defect held. A relaxation stops, often at its first step in the second functional, once it is predicted to gain under 4 meV more in the first or 8 meV in the second, and that gain is counted. One that runs out of steps may have up to 50 meV left. The size correction (after Kumagai and Oba) uses a static permittivity of 8.0 to 10.9 by axis.", "H₂ is taken as no richer than at 1000 K and 1 bar, and all else is at 0 K.", "Only its likeliest places were calculated, so a lower one may have been missed. Only the nearest neighbours are listed, so longer bonds may be left out. HSE06 often makes so wide a gap too narrow, by a few tenths of an eV or, in the widest, by over 2 eV, so levels may lie further from one edge or both than is given, and one just inside the true gap may be missed. The edges' error also passes into the formation energies of charged states, and of those with a shallow or localised carrier.", "The remaining notes are on the crystal's structure and ground state.", "The gap in r²SCAN+rVV10 is typically 20 to 30% too narrow, by our tests."], "caution": "Some of these results are doubtful; see the notes after them.", "values": {"host_band_gap_eV": 2.81, "stable_charges": null, "transition_levels": [{"charges": "+1/0", "above_valence_band_eV": null, "below_conduction_band_eV": null}, {"charges": "0/-1", "above_valence_band_eV": null, "below_conduction_band_eV": null}], "formation_energy_with_fermi_level_at_valence_band_top_eV": {"+1": 0.42, "0": null, "-1": 4.25}, "formation_energy_with_fermi_level_in_mid_gap_eV": null, "growth_for_these_energies": {"favours_the_defect": "most", "chemical_potentials_from_elements_at_0_K_eV": {"H": -0.71}, "in_equilibrium_with": ["H₂ gas at 1000 K and 1 bar"]}, "unpaired_electrons": {"+1": 0, "0": 1, "-1": 0}}, "structure": {"cell": {"a": 6.269, "b": 11.285, "c": 11.334}, "sites": [["Ba", "4a", 0, 0, 0.25], ["Ga", "8l", 0.0007, 0.2573, 0], ["Se", "8k", 0.25, 0.25, 0.163], ["Se", "8l", 0.2405, 0.9131, 0]], "relaxed_in": "r²SCAN+rVV10", "starting_structure": "a calculated one from the Materials Project"}, "ground_state": {"method": "r²SCAN+rVV10", "program": "our DFT code", "energy_above_hull_meV_per_atom": 0, "magnetic_order": "none"}, "notes_on_the_results": {"notes": ["Aligned by the mean electrostatic potential, HSE06's valence-band top lies 0.29 eV below r²SCAN+rVV10's, and its conduction-band bottom 0.33 eV above r²SCAN+rVV10's, whose gap is 2.19 eV with the supercell's settings. Unless it is said below, a deep level stays put while those edges move, so its depth changes by that edge's shift.", "At a charge of +1, it has 1 Se at 1.49 Å. At a charge of −1, it has 2 Ba at 2.57 Å. At a charge of 0 the defect has the localised electron. 34% of its orbital is on one Se, with 21% on one Ga, 9% on another Se and 7% on one H, up to 5.0 Å away. The first Se's bond to H, of 1.49 Å, lengthens by 0.25 Å, its 2 bonds to Ga, of 2.52 to 2.57 Å, change by between −0.11 and +0.71 Å, and its 2 bonds to Ba, of 3.52 to 3.62 Å, shorten by between 0.18 and 0.25 Å. The Se moves 0.83 Å relative to those neighbours.", "The following capture's numbers are only for information, and aren't settled, since the energy of one of its two charges isn't. At a charge of 0 the defect can capture a hole from the valence-band top, which frees 1.91 eV. The atoms then rearrange, by 9.1 amu^½ Å in mass-weighted distance, and give 1.08 eV to phonons, so the emission peaks at 0.83 eV. Of that relaxation, 0.11 eV is the correction for the cell's size, mostly for the ions' polarisation beyond it. The motion and its forces are only those within the cell. An atom moves by 1.5 Å or more, so that distance is too long if a like site lies nearer. By the forces that set off that motion, the phonons' mean energy is 102 meV, and so the Huang–Rhys factor is 11. That makes the band 0.78 eV wide at half its height in the cold, and 0.80 eV at 300 K. The two states' parabolas cross 0.16 eV up, which is the classical barrier to capture without light. Any error in HSE06's gap passes into these energies.", "At a charge of 0 the electron is loosely trapped. In our tests such ones came out up to 1.1 eV deeper than in HSE06, so that charge's energy and levels aren't settled. That charge may be the lowest in mid-gap, so the energy there isn't settled.", "These numbers aren't settled, and are only for information. The charges that came out stable are +1, 0 and −1. With the Fermi level at the valence-band top, the formation energy came out at 2.33 eV at a charge of 0. A localised carrier's energy is from an orbital of the distorted cell without it, and moves with its band edge from r²SCAN to HSE06. Counted from the valence-band top, the runs put the level (+1/0) at 1.91 eV and the level (0/−1) at 1.93 eV. In mid-gap the formation energy came out at 1.83 eV."], "on_the_method": {"known_error": "This sort of defect wasn't checked systematically, but donors' levels deeper than 0.1 eV were 0.4 eV from measured ones on average, and anion vacancies' 0.6 eV; formation energies were 0.5 eV off for Schottky and Frenkel pairs, nearly all in halides, and a like calculation of neutral oxygen vacancies was 0.8 eV off."}}, "run_times": {"this_property": ["Our DFT code, r²SCAN single point, 2 runs (14 atoms): 8 s (24 k-points) and 24 s (108 k-points) on 4 vCPUs.", "Our DFT code, r²SCAN single point with band energies, 3 runs (14 atoms, 24 k-points): from 9 s (bands at 6 k-points) to 20 s (bands at 50 k-points) on 4 vCPUs, summing to 45 s.", "Our DFT code, HSE06 single point with band energies (14 atoms, 24 k-points, bands at 2 k-points): 2.6 min on 16 vCPUs (Intel Xeon).", "Our DFT code, r²SCAN single point with band energies (14 atoms, 75 k-points, bands at 4 k-points): 24 s on 4 vCPUs (Intel Xeon).", "Our DFT code, r²SCAN DFPT Γ-point phonons, permittivity and Born charges with their ground state (14 atoms, 48 k-points, further k-points of its own for the field's response): 2.1 min on 16 vCPUs (Intel Xeon).", "pydefect, finite-size charge corrections, 18 runs: 2 to 3 s each on 4 vCPUs, summing to 42 s.", "Its runs, timed or not, include those on the perfect crystal, and any on an element, but not those behind its hull of competing phases."]}}